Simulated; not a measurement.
{"formula": "ZnO", "space_group": "P6_3mc", "property": "an insulator's quasiparticle gap, as photoemission measures it", "method": {"name": "G₀W₀, starting from the crystal as relaxed in r²SCAN", "program": "dft", "settings": {"start": "r²SCAN"}, "as_run": ["G₀W₀ from r²SCAN, by the DFT code, on the structure that r²SCAN relaxed in the DFT code, with the screening's full dependence on frequency and without spin–orbit coupling or phonons. G₀W₀'s gap includes the effect of the self-energy's off-diagonal terms."], "by_quantity": ["band gap, least direct gap: G₀W₀ from r²SCAN"], "in_general": "One step of many-body perturbation theory corrects a starting functional's band edges for screened exchange and correlation. Excitons, phonons and spin–orbit coupling, which usually lower absorption edges, are left out. Started from r²SCAN it averaged 0.1 eV above 24 simple solids' measured gaps, and started from HSE06 0.3, scattering by 0.2. Those tests extrapolated the basis, where this calculation takes the DFT code's correction for it, and their errors needn't hold where compact d or f levels form a band edge. None of these tests had the self-energy's off-diagonal terms. The DFT code calculates the quasiparticle levels. Our own scripts extrapolate them in k-points, apply the DFT code's correction for the incomplete basis and the effect of its off-diagonal terms, interpolate the corrections onto the crystal's denser bands, and for heavy atoms may estimate spin–orbit coupling from its effect in r²SCAN."}, "caution": "Some of these results are doubtful; see the notes after them.", "values": {"band_gap_by_G₀W₀_from_r²SCAN_in_eV": 3.14, "least_direct_gap_by_G₀W₀_from_r²SCAN_in_eV": 3.14, "excess_of_the_least_direct_gap_over_the_band_gap_by_G₀W₀_from_r²SCAN_in_eV": 0}, "structure": {"cell": {"a": 3.236, "c": 5.21}, "sites": [["Zn", "2b", "1/3", "2/3", 0], ["O", "2b", "1/3", "2/3", 0.3798]], "relaxed_in": "r²SCAN", "starting_structure": "a measured one from the Crystallography Open Database"}, "notes_on_the_results": {"notes": ["G₀W₀ from r²SCAN, by the DFT code, on the structure that r²SCAN relaxed in the DFT code, with the screening's full dependence on frequency and without spin–orbit coupling or phonons. G₀W₀'s gap includes the effect of the self-energy's off-diagonal terms.", "Band gap by G₀W₀: 3.14 eV, direct, at Γ.", "In r²SCAN, G₀W₀'s two edge states lie 1.24 eV apart. With bare exact exchange in place of r²SCAN's exchange and correlation they would lie 11.1 eV apart, so screening and the bands' mixing together take back 8.0 eV. The quasiparticles' weights Z are 0.75 at the top and 0.82 at the bottom.", "Convergence: 384 k-points, with the screening and the empty bands cut off at 100 eV, give an unconverged 2.55 eV between the two states that form the edges once the basis is corrected, but before the bands mix. Extrapolating the mesh, from 196 and 384 points, changes that by +0.04 eV. The DFT code's own correction for the incomplete basis, taken from two further runs on that finer mesh, one without it and one with it and with the program's own choice of bands and screening cutoff, changes it by +0.67 eV. The self-energy's off-diagonal terms, which let the bands mix, are from one more run on that mesh, and change the gap by −0.12 eV. The numerical error is about ±0.27 eV, mostly from the basis. That error's share from the basis isn't measured for this crystal, but is taken as 40% of the correction, and at least 0.25 eV. That of the mixing isn't estimated, and is left out.", "G₀W₀ more than doubles r²SCAN's gap, so it depends more than usual on that start. In our tests on 14 such crystals (with an extrapolated basis), a start from HSE06 gave 0.1 to 1.3 eV more, with a median of 0.45. Where r²SCAN mixes Zn's filled 3d levels into the valence top, the off-diagonal terms can undo part of that and raise the top, though no second code has checked by how much. The weights Z, the gaps between the same states and any remark on the bands' order are for the states before they mix. The compact d levels of Zn converge very slowly with the basis in GW, so where they form a band edge, the gap rests on the DFT code's correction for that basis, and may be off by a few tenths of an eV. But its accuracy isn't established for Zn, where the error may be larger. Spin–orbit coupling narrows r²SCAN's gap by 0.02 eV.", "The self-energy's off-diagonal terms, which G₀W₀ usually leaves out, are included here. They change its band gap by −0.12 eV, and that figure may be off by an amount that isn't measured for this crystal."], "on_the_method": {"caveats": ["Where r²SCAN mixes Zn's filled 3d levels into the valence top, the off-diagonal terms can undo part of that and raise the top, though no second code has checked by how much. The weights Z, the gaps between the same states and any remark on the bands' order are for the states before they mix. The compact d levels of Zn converge very slowly with the basis in GW, so where they form a band edge, the gap rests on the DFT code's correction for that basis, and may be off by a few tenths of an eV. But its accuracy isn't established for Zn, where the error may be larger.", "The self-energy's off-diagonal terms, which G₀W₀ usually leaves out, are included here. They change its band gap by −0.12 eV, and that figure may be off by an amount that isn't measured for this crystal.", "The numerical error is about ±0.27 eV, mostly from the basis. That error's share from the basis isn't measured for this crystal, but is taken as 40% of the correction, and at least 0.25 eV. That of the mixing isn't estimated, and is left out.", "G₀W₀ more than doubles r²SCAN's gap, so it depends more than usual on that start. In our tests on 14 such crystals (with an extrapolated basis), a start from HSE06 gave 0.1 to 1.3 eV more, with a median of 0.45."], "uncertainty_of_the_calculation": {"band gap": "0.27 eV"}}}, "run_times": {"this_calculation": ["G₀W₀@r²SCAN quasiparticle energies with their ground state, 2 runs (4 atoms, 125 bands, 100 eV screening cutoff): 2.9 min (196 k-points) and 10 min (384 k-points) on 4 vCPUs (Intel Xeon).", "G₀W₀@r²SCAN quasiparticle energies without the basis correction, with their ground state (4 atoms, 384 k-points, 125 bands, 100 eV screening cutoff): 41 s on 4 vCPUs (Intel Xeon).", "G₀W₀@r²SCAN quasiparticle energies with the basis correction, with their ground state (4 atoms, 384 k-points, 93 bands, 100 eV screening cutoff): 47 s on 4 vCPUs (Intel Xeon).", "G₀W₀@r²SCAN quasiparticle energies with the basis correction and off-diagonal terms, with their ground state (4 atoms, 384 k-points, 93 bands, 100 eV screening cutoff): 2.3 min on 4 vCPUs (Intel Xeon).", "r²SCAN single point with band energies (4 atoms, 245 k-points, bands at 61 k-points): 5 s on 4 vCPUs (Intel Xeon).", "r²SCAN+SOC single point with band energies (4 atoms, 245 k-points, with a search for the band edges over many further k-points): 12 s on 4 vCPUs (Intel Xeon).", "Together these used 68 vCPU-minutes."]}}